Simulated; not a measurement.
{"formula": "WCr2Ga", "space_group": "P4/mmm", "property": "electric field gradients and quadrupole couplings", "method": {"name": "r²SCAN", "program": "dft", "known_error": "In our tests on 74 crystals, none a known magnet or with a U, 83 quadrupole couplings lay typically 10% from the measured ones, but small ones can be far off, and in four salts with nearly degenerate d orbitals Fe's Mössbauer splittings were mostly 1.6 to 3 times too large."}, "notes": ["The gradients are for atoms at rest. Vzz is the tensor's principal value of largest size. A coupling is the size of eQVzz/h, for the isotope's tabulated quadrupole moment Q (Stone, IAEA, INDC(NDS)-0833, 2021).", "Spin–orbit coupling is left out, which can move the gradients at and beside W. In our tests it moved some heavy elements' by next to nothing, and Bi's in Bi₂Se₃ by over half.", "We haven't compared a gradient at W with measurement, so the known error doesn't cover it.", "The gradients are those of the magnetic state, whose order, uneven filling of the orbitals or slight distortion can give a site a gradient or an asymmetry that the structure's symmetry forbids. Where it makes a site's atoms differ, the largest is given. An NQR line leaves out the hyperfine field of that order, which would split it.", "The remaining notes are on the crystal's structure and ground state.", "r²SCAN puts the magnetic metals Cr, Fe and Co too low in energy beside many of their compounds, so one that has been made can seem unstable, most of all where that element is among its competing phases.", "The magnetic orders were compared without spin–orbit coupling, which is strong on W, and can change which is lowest.", "r²SCAN can give a metal moments that are too large, or that the real one lacks, and can choose the wrong order."], "caution": "Some of these results are doubtful; see the notes after them.", "structure": {"cell": {"a": 3.072, "c": 5.823}, "sites": [["W", "1a", 0, 0, 0], ["Cr", "2h", 0.5, 0.5, 0.2459], ["Ga", "1b", 0, 0, 0.5]], "relaxed_in": "r²SCAN", "starting_structure": "a calculated one from the Alexandria database"}, "values": {"sites": {"W": {"Vzz_1e21_V_per_m2": 17.2, "asymmetry": 0.0}, "Cr": {"Vzz_1e21_V_per_m2": -3.23, "asymmetry": 0.0, "isotope": "53Cr", "quadrupole_coupling_size_MHz": 11.7, "highest_NQR_line_MHz": 5.86}, "Ga": {"Vzz_1e21_V_per_m2": -3.51, "asymmetry": 0.0, "Vzz_axis": "along c (towards a neighbouring W)", "isotope": "69Ga", "quadrupole_coupling_size_MHz": 14.5, "highest_NQR_line_MHz": 7.26}}}, "ground_state": {"method": "r²SCAN", "program": "dft", "energy_above_hull_meV_per_atom": 121, "magnetic_order": "ferrimagnetic"}, "notes_on_the_results": {"notes": ["By Löwdin's projections, Ga's p orbital along the axis of Vzz holds 0.94 electrons, and the two across it 0.81 each on average. These counts move charge from anions to cations, so they compare only between sites with like neighbours, and to about 0.03 electron. In our tests an imbalance of under 0.2 electron followed the gradient poorly.", "At W and Cr, a coarser mesh of k-points may change the gradient by up to a quarter, or by 0.04 × 10²¹ V/m² where it is small.", "The remaining notes are on the crystal's structure and ground state.", "Another structure of this formula, one built by analogy in space group Fm-3m, lies 14 meV per atom below the crystal."]}, "run_times": {"this_property": ["r²SCAN single point with electric field gradients, 2 runs (4 atoms, spin-polarised): 23 s (7,056 k-points) and 63 s (17,576 k-points) on 16 vCPUs (AMD EPYC).", "r²SCAN single point (4 atoms, 3,600 k-points, spin-polarised): 56 s on 4 vCPUs (AMD EPYC).", "Together these used 27 vCPU-minutes."]}}